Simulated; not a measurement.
{"formula": "CaLa2GaO", "space_group": "P4/mmm", "property": "optical response and colour of a metal", "method": {"name": "r²SCAN", "program": "dft", "known_error": "In our tests on 21 metals, its reflectance near 633 nm missed the measured one by 4 percentage points in the median, but by 19 to 28 in copper, TiN and AuAl₂, and in an earlier test by 38 in VN."}, "notes": ["The spectrum is that of independent particles, without local fields or spin–orbit coupling. The free electrons' damping isn't calculated, but taken as 0.1 eV. The transitions between bands are smeared by 0.1 eV, and their lifetimes, which would smooth peaks and dips, are left out.", "A reflectance is a flat surface's at normal incidence, and the colour is that of its mirror reflection in daylight. They and ε are means over polarisations. The film is free-standing and has that mean ε, and the sunlight is AM1.5G. The sphere is far smaller than the wavelength, and a value for a range is a mean over photon energy.", "r²SCAN misplaces the f levels of La, so the transitions from or to them are unreliable.", "The lowest plasmon is taken as the first energy at which ε₁ rises through zero with an ε₂ under 2, or under 5 if that zero is sharp. The strongest peak of energy loss can lie far higher."], "values": {"unscreened_plasma_energy_of_free_electrons_eV": 3.06, "least_unscreened_plasma_energy_over_polarisations_eV": 2.47, "polarisation_of_plasmon_and_onset": "across c", "lowest_plasmon_eV": 7.85, "interband_onset_eV": null, "reflectance_percent": {"450 nm": 48, "550 nm": 52, "633 nm": 56, "650 nm": 56}, "permittivity_at_633_nm": {"ε1": -3.0, "ε2": 18}, "interband_ε2": {"0.5 eV": 5.9, "0.75 eV": 28, "1 eV": 35, "1.25 eV": 31, "1.5 eV": 20, "2 eV": 17, "3 eV": 8.0, "5 eV": 7.7}, "plasmonic_quality_−ε1/ε2_at_633_nm": 0.16, "colour_CIELAB": {"L*": 78, "a*": 1, "b*": 4, "C*": 5}, "sunlight_absorbed_by_an_opaque_piece_percent": 46, "daylight_through_a_10_nm_film_percent": 30, "width_of_hyperbolic_range_eV": 0.0, "absorption_of_a_small_sphere_in_water_um2_per_um3": {"400 to 700 nm": 23, "700 to 1350 nm": 5.7}, "mean_interband_ε2_from_800_to_2500_nm": 26}, "structure": {"cell": {"a": 5.03, "c": 4.755}, "sites": [["Ca", "1a", 0, 0, 0], ["La", "2e", 0, 0.5, 0.5], ["Ga", "1c", 0.5, 0.5, 0], ["O", "1b", 0, 0, 0.5]], "relaxed_in": "r²SCAN", "starting_structure": "a calculated one from the Alexandria database"}, "ground_state": {"method": "r²SCAN", "program": "dft", "energy_above_hull_meV_per_atom": 74, "magnetic_order": "none"}, "notes_on_the_results": {"notes": ["The free electrons' plasma energy is 3.06 eV (3.3 across c and 2.5 along c). The plasmon is given for light polarised across c, where the crystal conducts best. That polarisation's ε₁ first rises through zero at 0.53 eV, but with an ε₂ of 15 that is too damped to count as a plasmon. The lowest zero that is sharp, or has little loss, is the plasmon at 7.85 eV. By axis, the lowest plasmons are: 7.85 eV (a zero at 0.53 eV is too damped) across c and none under 8 eV (a zero at 0.41 eV is too damped) along c.", "Up to 8 eV, the mean ε₂ of the transitions between bands has local peaks of 37 at 1.0 eV and 8.5 at 4.9 eV. For light polarised across c, the ε₂ of the transitions between bands is already over 1 at 0.3 eV, the lowest energy that is looked at, so no onset is given. A clear window, in which it stays under 1 just above the plasmon, is looked for only where the plasmon lies under 5 eV.", "Between 0.5 and 5 eV, a small sphere of it in water absorbs with its most prominent peak at 3.64 eV, where its cross-section for each volume is 62 μm² per μm³ and ε is −1.6 + 4.8i for the polarisation that absorbs most. The sphere's plasmon needs ε₁ near −3.5 and a small ε₂.", "From 4.11 eV to 4.59 eV, ε₁ is negative for one polarisation and positive for another, and that is the widest of several such stretches. But to count as hyperbolic it has to be larger in size than ε₂ in both, and no such range is 0.05 eV wide. Within that stretch it comes nearest at 4.40 eV, where ε is 1.9 + 5.9i across c and −2.0 + 6.1i along c."]}, "run_times": {"this_property": ["r²SCAN single point with independent-particle optics (5 atoms, 490 k-points, 245-point k-mesh for the optics, 91 bands, k·p interpolation between the k-points): 35 s on 4 vCPUs (AMD EPYC)."]}}